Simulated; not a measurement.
{"formula": "Ca12Al14O33", "space_group": "I-4", "property": "the band gap in the modified Becke–Johnson potential, a semilocal stand-in for a hybrid", "method": {"name": "the mBJ potential, starting from the crystal as relaxed in r²SCAN", "program": "VASP 6.6.1", "run_in": "mBJ", "in_general": "Tran and Blaha's potential (2009) is made for gaps. It is self-consistent on the ground state's structure and magnetic order, without spin–orbit coupling. In our tests against measured gaps, it erred by 0.2 eV without bias for 29 common s–p semiconductors, where r²SCAN was 0.55 too low. mBJ averaged 0.7 too low for wide-gap insulators, 0.4 for empty d shells and 1.3 for copper(I). Open d shells can be far off. VASP gives the potential and its levels, and our own scripts find the band edges.", "caveats": ["The authors of mBJ fitted its two parameters to the measured band gaps of 23 solids, and this crystal may have been among them.", "The real crystal has an extra oxide ion in a sixth of its cages, at random. This is an ordered model of it."]}, "values": {"band_gap_in_mBJ_in_eV": 4.37, "excess_of_the_least_direct_gap_over_the_band_gap_in_mBJ_in_eV": 0}, "structure": {"cell": {"a": 12.002, "c": 11.903}, "sites": [["Ca", "4e", 0, 0, 0.3213], ["Ca", "4f", 0, 0.5, 0.5144], ["Ca", "8g", 0.1113, 0.2468, 0.1227], ["Ca", "8g", 0.1352, 0.7543, 0.6232], ["Al", "2a", 0, 0, 0], ["Al", "2c", 0, 0.5, 0.25], ["Al", "8g", 0.0165, 0.7692, 0.8567], ["Al", "8g", 0.0181, 0.7304, 0.3925], ["Al", "8g", 0.1259, 0.2504, 0.6256], ["O", "2b", 0, 0, 0.5], ["O", "8g", 0.0353, 0.192, 0.7232], ["O", "8g", 0.0373, 0.308, 0.5249], ["O", "8g", 0.058, 0.5972, 0.3411], ["O", "8g", 0.0594, 0.8932, 0.9207], ["O", "8g", 0.0675, 0.3181, 0.9364], ["O", "8g", 0.0691, 0.1938, 0.3068], ["O", "8g", 0.1473, 0.7114, 0.816], ["O", "8g", 0.1534, 0.7797, 0.4273]], "relaxed_in": "r²SCAN", "starting_structure": "a calculated one from the Alexandria database"}, "notes_on_the_results": {"notes": ["Band gap in mBJ, by VASP, on the structure that r²SCAN gave: 4.37 eV, direct, at Γ.", "The potential's strength c, which follows from the cell's mean of |∇ρ|/ρ, is 1.43. Becke and Johnson's own potential has c = 1.", "Band gap in r²SCAN itself, by our DFT code in the ground state: 2.26 eV, direct, at Γ."]}, "run_times": {"this_calculation": ["VASP, mBJ ground state and band-edge search, with its SCF unconverged (59 atoms, 16 k-points): 95 min on 16 vCPUs (AMD EPYC).", "VASP, mBJ ground state and band-edge search (59 atoms, 16 k-points): 17 min on 16 vCPUs (Intel Xeon).", "Together these used 30 vCPU-hours."]}}